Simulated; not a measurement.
{"formula": "Ti4Co2Al5", "space_group": "P2/m", "property": "plasma frequency and Fermi velocity", "method": {"name": "r²SCAN", "program": "The DFT code and BoltzTraP2 26.3.1", "known_error": "In our tests on 28 metals, its plasma frequencies missed the measured ones by 13% in the median and were mostly too high, most of all in the magnets Fe and FeSn, at 1.7 and 2.6 times the measured."}, "notes": ["BoltzTraP2 interpolated the bands from 1260 irreducible k-points. The sums over the Fermi surface are at 300 K, without spin–orbit coupling. The plasma frequency is Drude's, unscreened. All electrons are taken to have one mean free path λ, which isn't calculated. Correlations that make electrons heavier are left out.", "These are the figures of the magnetic order that is given, and can change much with that order.", "The remaining notes are on the crystal's structure and ground state.", "r²SCAN puts the magnetic metals Cr, Fe and Co too low in energy beside many of their compounds, so one that has been made can seem unstable, most of all where that element is among its competing phases.", "r²SCAN can give a metal moments that are too large, or that the real one lacks, and can choose the wrong order."], "values": {"plasma_frequency_eV": 2.59, "rms_fermi_velocity_1e5_m_per_s": 3.31, "resistivity_times_mean_free_path_1e-16_ohm_m2": 25.4, "lowest_plasma_frequency_eV": 1.7, "highest_plasma_frequency_eV": 3.49, "resistivity_times_mean_free_path_along_best_axis_1e-16_ohm_m2": 15.0, "resistivity_times_mean_free_path_along_worst_axis_1e-16_ohm_m2": 57.1}, "structure": {"cell": {"a": 6.807, "b": 2.952, "c": 8.4, "beta": 94.61}, "sites": [["Ti", "2m", 0.2851, 0, 0.562], ["Ti", "2m", 0.3175, 0, 0.1434], ["Co", "2n", 0.4221, 0.5, 0.3602], ["Al", "1b", 0, 0.5, 0], ["Al", "2n", 0.0425, 0.5, 0.3279], ["Al", "2n", 0.3364, 0.5, 0.8557]], "relaxed_in": "r²SCAN", "starting_structure": "a calculated one from the Open Quantum Materials Database"}, "ground_state": {"method": "r²SCAN", "program": "dft", "energy_above_hull_meV_per_atom": 106, "magnetic_order": "antiferromagnetic"}, "notes_on_the_results": {"notes": ["The plasma frequency is 3.49 eV along b, 2.27 at 8° from [101] and 1.70 at 20° from [10−1], with a root mean square of 2.59. On their own k-mesh, these sums have 0.36 states per eV and atom at the Fermi level.", "The resistivity times λ is 15.0 × 10⁻¹⁶ Ω m² along b, 29.5 at 6° from [101] and 57.1 at 18° from [10−1], with a harmonic mean of 25.4."]}, "run_times": {"this_property": ["r²SCAN single point with band energies, 10 runs (22 atoms, 288 k-points, spin-polarised): from 25 s (bands at 72 k-points) to 2.0 min (bands at 320 k-points) on 16 vCPUs, summing to 13 min.", "BoltzTraP2, band interpolation and Boltzmann transport, 4 runs (22 atoms, 22 bands): from 6 s (72 irreducible k-points) to 16 s (1,260 irreducible k-points) on 4 vCPUs (AMD EPYC), summing to 36 s.", "Together these used 3.5 vCPU-hours."]}}